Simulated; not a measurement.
{"material": "5 layers of WSe₂, stacked as AbA CaC BcB CbC BcB", "series": ["5 layers of WSe₂: the stacking changes"], "method": "Plane-wave PAW DFT in VASP, with static nuclei and a dipole correction, for a free-standing stack. It's relaxed in r²SCAN+rVV10 at 380 eV and 12×12 k-points, and again in each of rev-vdW-DF2, optB86b-vdW and LDA, on that method's own lattice. The lattice is the lone layer's. HSE06-D3(BJ) gives single points on the r²SCAN+rVV10 structures, at 350 eV and 6×6 k-points. Levels are generalised Kohn–Sham ones, on the mesh and the lines of symmetry, or for HSE06 on its mesh and at the main method's edges and valleys. Spin–orbit coupling is left out unless it's named, and starts with spin were tried in r²SCAN+rVV10. Each layer's type of structure is assumed, and it may never have been made in that form. The stacking is chosen, and keeps its threefold symmetry. It needn't be the lowest. The FFT grids are set by hand, so that compared runs share them, and VASP warns wherever one is under its accurate size.", "definitions": "A stacking's letters are its planes' sites from the bottom, with capitals for the anions and a space between layers. Two layers are parallel if the sites run the same way from the first plane of each to its second. The binding energy is against the layers alone on the same lattice, per area of one interface, and a spacing is between the facing planes of atoms. The potential's step is the electrostatic potential in the vacuum above less that below, and so is positive where the dipole points up. An electron's vacuum level is that much higher below than above. The polarisation is the dipole per area, which is ε₀ times the step. The moved electrons are those that cross the middle of a gap as the layers are put together.", "known_errors": ["Against measurements, r²SCAN+rVV10's mean absolute error, as a share of their mean, is 16% for the steps of BN's and four dichalcogenides' parallel stacks of 2 to 6 layers (chiefly Wang et al., arXiv:2108.07659, and Cao et al., arXiv:2407.20303; 14 values, mostly too low; 18% in changes between like cases, with 13 of 16 the right way; mark met); 0.3% for hexagonal layers' lattice constants, against their bulk crystals' (11 values, mostly too high; 2.2% in changes between like cases, with 53 of 53 the right way; mark met); 1.6% for the distances between layers' middles, against their bulk crystals' (13 values, mostly too high; 3.4% in changes between like cases, with 67 of 67 the right way; mark met). The marks are our own, and were set beforehand.", "r²SCAN+rVV10's steps are 10% off measured ones in bilayers and 20% in thicker stacks, for BN and dichalcogenides. It puts MoS₂'s above those of WS₂, MoSe₂ and WSe₂, where the one study of all four puts it lowest.", "The LDA has no long-range dispersion. Its binding energies in an early sample of bilayers differ from r²SCAN+rVV10's by 34% (144 cases, mostly below, and 50% at worst).", "Band edges and gaps weren't checked against measurements. These methods' gaps, HSE06's included, are usually under a free layer's quasiparticle gap."], "layers": [{"layer": "WSe₂", "structure": "trigonal prismatic (H)", "r²SCAN+rVV10": {"own_lattice_constant_A": 3.303, "strain_percent": 0.0, "size_of_its_own_step_V": 0.0}}], "each_layer_against_the_one_below": ["parallel", "parallel", "antiparallel", "antiparallel"], "lattice_constant_A": {"r²SCAN+rVV10": 3.303, "rev-vdW-DF2": 3.299, "optB86b-vdW": 3.297, "LDA": 3.252}, "binding_energy_meV_per_A2": {"r²SCAN+rVV10": 22.21, "LDA": 12.93}, "spacings_from_the_bottom_A": {"r²SCAN+rVV10": [3.28, 3.273, 3.26, 3.267], "rev-vdW-DF2": [3.186, 3.187, 3.179, 3.178], "optB86b-vdW": [3.198, 3.199, 3.189, 3.188], "LDA": [3.081, 3.09, 3.075, 3.066]}, "potential's_step_mV": {"r²SCAN+rVV10": 96.5, "rev-vdW-DF2": 106.5, "optB86b-vdW": 101.5, "LDA": 131.6, "HSE06-D3(BJ)": 90.6}, "methods_agree_on_its_sign": "yes", "polarisation_pC_per_m": {"r²SCAN+rVV10": 0.854, "rev-vdW-DF2": 0.943, "optB86b-vdW": 0.899, "LDA": 1.165, "HSE06-D3(BJ)": 0.802}, "rise_of_the_mean_potential_at_the_atoms_from_each_layer_to_the_next_mV": {"r²SCAN+rVV10": [54.3, 48.1, 0.2, -7.2], "rev-vdW-DF2": [61.9, 52.5, 0.5, -9.7], "rev-vdW-DF2 with spin–orbit coupling": [61.2, 51.8, 0.4, -9.3], "optB86b-vdW": [58.5, 50.1, 0.5, -8.8], "LDA": [77.6, 64.1, 1.2, -13.1], "HSE06": [51.8, 45.4, 0.2, -7.5]}, "electrons_moved_up_across_each_gap_1e12_per_cm2": {"r²SCAN+rVV10": [-1.48, -1.45, 0.02, 0.1]}, "gap_eV": {"r²SCAN+rVV10": 1.216, "rev-vdW-DF2": 1.023, "rev-vdW-DF2 with spin–orbit coupling": 0.893, "optB86b-vdW": 1.05, "LDA": 0.931, "HSE06": 1.61}, "valence_and_conduction_edges_against_the_vacuum_above_eV": {"r²SCAN+rVV10": [-5.043, -3.827], "rev-vdW-DF2": [-5.059, -4.036], "rev-vdW-DF2 with spin–orbit coupling": [-4.979, -4.086], "optB86b-vdW": [-5.024, -3.975], "LDA": [-5.029, -4.098], "HSE06": [-5.22, -3.61]}, "their_places": {"r²SCAN+rVV10": ["Γ, with 14%, 40%, 31%, 13% and 2% on the layers from the bottom", "0.53 of the way from Γ to K, with 2%, 12%, 34%, 37% and 15% on the layers from the bottom"], "rev-vdW-DF2 with spin–orbit coupling": ["K, with 99%, 1%, 0%, 0% and 0% on the layers from the bottom", "0.56 of the way from Γ to K, with 6%, 23%, 43%, 18% and 10% on the layers from the bottom"], "HSE06": ["Γ, with 12%, 38%, 32%, 15% and 2% on the layers from the bottom", "0.53 of the way from Γ to K, with 2%, 12%, 33%, 37% and 15% on the layers from the bottom"]}, "r²SCAN+rVV10_structure": {"cell_A": [[2.8606, -1.6516, 0.0], [2.8606, 1.6516, 0.0], [0.0, 0.0, 44.0]], "fractional_positions": {"Se": "0.0000 0.0000 0.1617; 0.0000 0.0000 0.2375; 0.6667 0.6667 0.3121; 0.6667 0.6667 0.3879; 0.3333 0.3333 0.4623; 0.3333 0.3333 0.5381; 0.6667 0.6667 0.6122; 0.6667 0.6667 0.6880; 0.3333 0.3333 0.7622; 0.3333 0.3333 0.8380", "W": "0.3333 0.3333 0.1996; 0.0000 0.0000 0.3500; 0.6667 0.6667 0.5002; 0.3333 0.3333 0.6501; 0.6667 0.6667 0.8002"}}, "run_times": ["r²SCAN+rVV10 relaxation in VASP, 3 runs (3 atoms): 64 to 112 s each on 8 vCPUs (AMD EPYC).", "r²SCAN+rVV10 relaxation in VASP (15 atoms): 993 s on 16 vCPUs (AMD EPYC).", "r²SCAN+rVV10 single point and bands in VASP (15 atoms): 391 s on 32 vCPUs (AMD EPYC).", "rev-vdW-DF2 relaxation in VASP, 2 runs (3 atoms): 71 to 74 s each on 8 vCPUs (AMD EPYC).", "rev-vdW-DF2 relaxation in VASP (15 atoms): 324 s on 16 vCPUs (Intel Xeon).", "rev-vdW-DF2 single point and bands in VASP (15 atoms): 293 s on 16 vCPUs (AMD EPYC).", "rev-vdW-DF2 single point and bands with spin–orbit coupling in VASP (15 atoms): 1,116 s on 32 vCPUs (Intel Xeon).", "optB86b-vdW relaxation in VASP, 2 runs (3 atoms): 71 to 81 s each on 8 vCPUs (AMD EPYC, Intel Xeon).", "optB86b-vdW relaxation in VASP (15 atoms): 515 s on 16 vCPUs (AMD EPYC).", "optB86b-vdW single point and bands in VASP (15 atoms): 237 s on 16 vCPUs (AMD EPYC).", "LDA relaxation in VASP, 2 runs (3 atoms): 26 to 29 s each on 8 vCPUs (AMD EPYC).", "LDA relaxation in VASP (15 atoms): 509 s on 16 vCPUs (AMD EPYC).", "LDA single point and bands in VASP (15 atoms): 162 s on 16 vCPUs (Intel Xeon).", "r²SCAN+rVV10 single points with spin in VASP (15 atoms): 1,151 s on 16 vCPUs (AMD EPYC).", "r²SCAN+rVV10 single points of the layers, together and alone, in VASP (15 atoms): 504 s on 16 vCPUs (AMD EPYC).", "HSE06-D3(BJ) single point in VASP (15 atoms): 1,033 s on 32 vCPUs (AMD EPYC)."]}